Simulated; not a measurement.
{"formula": "CeRhC2", "space_group": "P4_3", "property": "electric field gradients and quadrupole couplings", "method": {"name": "r²SCAN", "program": "dft", "known_error": "In our tests on 74 crystals, none a known magnet or with a U, 83 quadrupole couplings lay typically 10% from the measured ones, but small ones can be far off, and in four salts with nearly degenerate d orbitals Fe's Mössbauer splittings were mostly 1.6 to 3 times too large."}, "notes": ["The gradients are for atoms at rest. Vzz is the tensor's principal value of largest size. A site's number counts its element's sites in the structure's order.", "Spin–orbit coupling is left out, which can move the gradients at and beside Ce. In our tests it moved some heavy elements' by next to nothing, and Bi's in Bi₂Se₃ by over half.", "The gradients are those of the magnetic state, whose order, uneven filling of the orbitals or slight distortion can give a site a gradient or an asymmetry that the structure's symmetry forbids. Where it makes a site's atoms differ, the largest is given.", "The remaining notes are on the crystal's structure and ground state.", "r²SCAN leaves the 4f electron of trivalent Ce at the Fermi level, which can make an insulator a metal. A partly filled 4f shell has several states in r²SCAN, and a calculation can end in one that is up to 0.1 eV per atom above the lowest.", "r²SCAN can give a metal moments that are too large, or that the real one lacks, and can choose the wrong order."], "caution": "Some of these results are doubtful; see the notes after them.", "values": {"sites": {"Ce": {"Vzz_1e21_V_per_m2": null}, "Rh": {"Vzz_1e21_V_per_m2": 18.9, "asymmetry": 0.14}, "C1": {"Vzz_1e21_V_per_m2": -3.13, "asymmetry": 0.53, "Vzz_axis": "towards a neighbouring C"}, "C2": {"Vzz_1e21_V_per_m2": -3.32, "asymmetry": 0.71, "Vzz_axis": "towards a neighbouring C"}}}, "structure": {"cell": {"a": 3.921, "c": 15.307}, "sites": [["Ce", "4a", 0.1386, 0.1405, 0], ["Rh", "4a", 0.3469, 0.361, 0.4065], ["C", "4a", 0.1485, 0.6456, 0.8618], ["C", "4a", 0.3428, 0.3518, 0.5405]], "relaxed_in": "r²SCAN", "starting_structure": "a measured one from the Crystallography Open Database"}, "ground_state": {"method": "r²SCAN", "program": "dft", "energy_above_hull_meV_per_atom": 0, "magnetic_order": "ferromagnetic", "kind_of_order_is_decided_in_this_method": false}, "notes_on_the_results": {"notes": ["In 10²¹ V/m², Vzz comes out as +2.71 (asymmetry 0.21) at Ce. That isn't given as a value, since the f shell may be partly filled, and this calculation can't be relied on for which of its orbitals are filled.", "By Löwdin's projections, C1's p orbital along the axis of Vzz holds 1.16 electrons, and the two across it 1.05 each on average; C2's p orbital along the axis of Vzz holds 1.17 electrons, and the two across it 1.04 each on average. These counts move charge from anions to cations, so they compare only between sites with like neighbours, and to about 0.03 electron. In our tests an imbalance of under 0.2 electron followed the gradient poorly.", "At Rh, a coarser mesh of k-points may change the gradient by up to a quarter, or by 0.04 × 10²¹ V/m² where it is small.", "The remaining notes are on the crystal's structure and ground state.", "The magnetic order is undecided, since the lowest states are too close to rank with confidence."]}, "run_times": {"this_property": ["r²SCAN single point with electric field gradients, 2 runs (16 atoms, spin-polarised): 15 min (392 k-points) and 21 min (768 k-points) on 16 vCPUs (AMD EPYC).", "r²SCAN single point (16 atoms, 392 k-points, spin-polarised): 18 min on 16 vCPUs (AMD EPYC).", "Together these used 14 vCPU-hours."]}}